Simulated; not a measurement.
{"formula": "CeEuCo4Si4", "space_group": "P4/mmm", "property": "relaxed structure and formation energy", "method": {"name": "r²SCAN", "program": "dft", "known_error": "On magnetic metals in our tests, it missed measured formation enthalpies by 0.08 eV per atom and volumes by 2% on average. Its competing phases and elements may have used any of our builds. Put on one zero, their energies agreed within 0.13 meV per atom in nine of ten, but about one magnetic run in fifty ended in another state."}, "notes": ["A learned potential took the relaxation's first steps, and DFT finished it. No distortion of lower symmetry was looked for, except any that an order of spins or orbitals brings, so the crystal may be unstable against one.", "The hull is built from a list of measured and predicted phases of these elements, in the same method. Most of those were relaxed by a learned potential and then loosely by DFT, which in a few left the potential's cell as it was.", "In our tests the cohesive energies of 22 transition metals missed by 0.4 eV per atom on average, and a compound carries its elements' errors in proportion.", "The states at the Fermi level are averaged over about 0.1 eV.", "A label such as Si1 counts that element's sites, in the structure's order.", "Our list of phases has no other structure of this formula, so none was compared.", "r²SCAN can give a metal moments that are too large, or that the real one lacks, and can choose the wrong order.", "The moment on Ce is the spin alone, without the orbital moment, which opposes the spin and is usually larger."], "caution": "Some of these results are doubtful; see the notes after them.", "structure": {"cell": {"a": 3.986, "c": 9.65}, "sites": [["Ce", "1a", 0, 0, 0], ["Eu", "1d", 0.5, 0.5, 0.5], ["Co", "4i", 0, 0.5, 0.2465], ["Si", "2g", 0, 0, 0.3603], ["Si", "2h", 0.5, 0.5, 0.1347]], "relaxed_in": "r²SCAN", "before_relaxation": {"source": "a calculated one, made by putting other elements into a structure from the Materials Project or the Crystallography Open Database and relaxing it with the learned potential PET-OMat", "space_group": "P4/mmm", "cell": {"a": 3.928, "c": 9.943}, "sites": [["Ce", "1a", 0, 0, 0], ["Eu", "1d", 0.5, 0.5, 0.5], ["Co", "4i", 0, 0.5, 0.2461], ["Si", "2g", 0, 0, 0.366], ["Si", "2h", 0.5, 0.5, 0.1299]]}}, "values": {"formation_energy_eV_per_atom": -0.628, "energy_above_hull_meV_per_atom": 8, "cohesive_energy_eV_per_atom": 5.0, "band_gap_eV": 0.0, "states_at_fermi_level_per_eV_per_atom": 0.64, "unenhanced_sommerfeld_coefficient_mJ_per_K2_per_mol_of_atoms": 1.5, "density_g_per_cm3": 6.93, "volume_Å3_per_atom": 15.33, "magnetic_order": "ferrimagnetic", "kind_of_order_is_decided_in_this_method": false, "net_moment_μB_per_formula_unit": 5.66, "dimensions_of_bonding": 3, "is_polar": false, "nearest_neighbours_Å": {"Co–Si": 2.27, "Ce–Co": 3.1, "Eu–Si": 3.12}, "neighbours": {"Ce": "8 Co at 3.10 Å and 8 Si at 3.10 Å [2 more Si at 3.48 Å]", "Eu": "8 Si at 3.12 Å and 8 Co at 3.16 Å [2 more Si at 3.53 Å]", "Co": "4 Si (2 at 2.27 and 2 at 2.28 Å), 4 Co at 2.82 Å, 2 Ce at 3.10 Å and 2 Eu at 3.16 Å", "Si1": "4 Co at 2.28 Å, 1 Si at 2.70 Å and 4 Eu at 3.12 Å", "Si2": "4 Co at 2.27 Å, 1 Si at 2.60 Å and 4 Ce at 3.10 Å"}, "shortest_distances_of_other_pairs_Å": {"Ce–Ce": 3.99, "Eu–Eu": 3.99}, "lowest_mixture_of_other_formulas": [{"formula": "CeCo2Si2", "space_group": "I4/mmm", "share_of_atoms": 0.5, "formation_energy_eV_per_atom": -0.697, "structure_is_from": "the Materials Project"}, {"formula": "EuCo2Si2", "space_group": "I4/mmm", "share_of_atoms": 0.5, "formation_energy_eV_per_atom": -0.574, "structure_is_from": "the Materials Project"}], "energy_above_that_mixture_meV_per_atom": 8}, "notes_on_the_results": {"notes": ["The formation energy is relative to fcc Ce, distorted bcc Eu (antiferromagnetic in r²SCAN), ferromagnetic fcc Co (lower in r²SCAN than its usual form) and diamond Si.", "r²SCAN leaves the 4f electron of trivalent Ce at the Fermi level, which can make an insulator a metal. A partly filled 4f shell has several states in r²SCAN, and a calculation can end in one that is up to 0.1 eV per atom above the lowest. r²SCAN puts Eu's filled 4f levels too high, which narrows the gap of a compound of divalent Eu or closes it, and its volume can be 5% too small. It also binds trivalent Eu too weakly, by about 0.6 eV for each Eu atom beyond its usual error, in our test against measurement. r²SCAN puts the magnetic metals Cr, Fe and Co too low in energy beside many of their compounds, so one that has been made can seem unstable, most of all where that element is among its competing phases. In our tests, the formation energies of CoSb, Co₂P, Zr₂Co, HfCo₂, FeGe, FeSi and Cr₃Si lay about 0.1 to 0.2 eV per atom above measured ones, but those of Pt's alloys with Cr or Fe (CrPt₃, FePt, FePt₃ and Fe₃Pt) lay about as far below.", "The magnetic order is undecided, since the lowest states are too close to rank with confidence."]}, "run_times": {"relaxation_and_ground_state": ["The learned potential PET-OMat, first guess at the structure, which DFT may not use (10 atoms): 8 s on 4 vCPUs (Intel Xeon).", "r²SCAN single point (10 atoms, 64 k-points, spin-polarised): 87 s on 4 vCPUs (Intel Xeon).", "r²SCAN relaxation, 6 runs (spin-polarised): from 20 s (10 atoms, 256 k-points, 9 steps) to 3.3 min (20 atoms, 400 k-points, 4 steps) on 16 vCPUs (Intel Xeon), summing to 10 min.", "r²SCAN single point, 17 runs (spin-polarised, light settings): from 17 s (10 atoms, 200 k-points) to 77 s (20 atoms, 100 k-points) on 4 vCPUs (Intel Xeon), summing to 12 min.", "r²SCAN single point, 9 runs (spin-polarised): from 12 s (20 atoms, 100 k-points, light settings) to 2.2 min (20 atoms, 400 k-points) on 16 vCPUs (Intel Xeon), summing to 6.7 min.", "r²SCAN single point with band energies (10 atoms, 800 k-points, bands at 156 k-points, spin-polarised): 30 s on 16 vCPUs (Intel Xeon).", "Together these used 5.5 vCPU-hours."]}}